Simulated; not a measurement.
{"formula": "CeSiBO5", "space_group": "P3_1", "property": "electronic permittivity and Born charges", "method": {"name": "HSE06 perturbation theory, with the ions held, on the structure from r²SCAN+U (U = 1 eV on Ce), in its magnetic order", "program": "dft", "known_error": "In our tests of HSE06 on 15 magnetic insulators, beside four in which it gave no value or didn't finish, the electronic permittivity was typically 6% from the measured one, and no crystal's mean error was much over 10%, except in two compounds of Eu, whose values were 20 and 51% too high."}, "notes": ["The indices and the reflectance, at normal incidence, hold well below the gap and above the vibrations, and the polarisability is by Clausius and Mossotti's relation. A single permittivity is a mean over directions, and the single index and the reflectance follow from the mean electronic permittivity. The principal indices are listed lowest first, and the birefringence is their spread.", "Tensors have x along a and y in the plane of a and b, and a Born tensor is that of the atom at its site's listed position, with a row for each direction of the field. An element's sites are numbered in the structure's order.", "The structure's stability wasn't tested in HSE06.", "The remaining notes are on the crystal's structure and ground state.", "In our tests on UO₂, CeO₂ and CeF₃, the gap in r²SCAN+U was about 1 to 3 eV too narrow (against the measured gaps in Chen and Kaltsoyannis, J. Phys. Chem. C 126, 11426, 2022; Lukens et al., Chemical Science, 2023; and Itoh et al., Journal of Luminescence, 2009).", "r²SCAN+U can choose the wrong magnetic order, or give one to a crystal that really has none."], "caution": "The crystal's structure or ground state is in some doubt; see the notes after the results.", "structure": {"cell": {"a": 6.858, "c": 6.698}, "sites": [["Ce", "3a", 0.0006, 0.412, 0], ["Si", "3a", 0.0018, 0.4168, 0.4989], ["B", "3a", -0.0141, 0.8852, 0.0264], ["O", "3a", -0.0057, 0.0535, 0.8912], ["O", "3a", 0.14, 0.3315, 0.3524], ["O", "3a", 0.1484, 0.6035, 0.6631], ["O", "3a", 0.3486, 0.1538, 0.3084], ["O", "3a", 0.5275, 0.3913, 0.6718]], "relaxed_in": "r²SCAN+U (U = 1 eV on Ce)", "starting_structure": "a measured one from the Crystallography Open Database"}, "values": {"electronic_permittivity": 3.19, "refractive_index": 1.79, "principal_refractive_indices": [1.781, 1.781, 1.793], "birefringence": 0.012, "reflectance_below_the_gap": 0.079, "electronic_polarisability_Å3_per_formula_unit": 9.15, "electronic_permittivity_tensor": [[3.17, 0, 0], [0, 3.17, 0], [0, 0, 3.21]], "born_charges_e": [{"site": "Ce", "mean": 4.11, "tensor": [[4.34, 0.3, -0.24], [0.25, 4.09, 0.02], [-0.23, 0.05, 3.91]]}, {"site": "Si", "mean": 3.26, "tensor": [[3.03, -0.14, 0.18], [-0.09, 3.18, 0.1], [0.17, 0.02, 3.59]]}, {"site": "B", "mean": 2.52, "tensor": [[2.63, -0.1, 0.24], [-0.06, 2.45, -0.06], [0.12, -0.04, 2.49]]}, {"site": "O1", "mean": -1.86, "tensor": [[-1.47, 0.42, -0.42], [0.39, -1.9, 0.2], [-0.45, 0.2, -2.22]]}, {"site": "O2", "mean": -1.97, "tensor": [[-2.12, 0.48, 0.23], [0.43, -2.08, -0.06], [0.21, -0.07, -1.71]]}, {"site": "O3", "mean": -2.06, "tensor": [[-1.31, -0.36, -0.07], [-0.37, -2.67, -0.2], [-0.08, -0.15, -2.2]]}, {"site": "O4", "mean": -1.96, "tensor": [[-2.29, 0.17, 0.36], [0.2, -1.89, -0.22], [0.38, -0.15, -1.7]]}, {"site": "O5", "mean": -2.04, "tensor": [[-1.3, 0.35, 0.08], [0.37, -2.66, -0.2], [0.07, -0.2, -2.16]]}]}, "ground_state": {"method": "r²SCAN+U", "program": "dft", "energy_above_hull_meV_per_atom": 0, "magnetic_order": "ferromagnetic", "kind_of_order_is_decided_in_this_method": false}, "notes_on_the_results": {"notes": ["The remaining notes are on the crystal's structure and ground state.", "The magnetic order is undecided, since the lowest states are too close to rank with confidence."]}, "run_times": {"this_property": ["HSE06 single point (24 atoms, 18 k-points, spin-polarised): 6.5 min on 16 vCPUs (AMD EPYC).", "HSE06 DFPT permittivity and Born charges with their ground state (24 atoms, 18 k-points, spin-polarised): 22 min on 32 vCPUs (AMD EPYC).", "Together these used 13 vCPU-hours."]}}